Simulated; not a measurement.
{"formula": "CsLi2TaSe4", "space_group": "Ama2", "property": "spin–orbit splittings at the band edges", "method": {"name": "r²SCAN with spin–orbit coupling", "program": "dft", "known_error": "In our tests on 11 semiconductors with no atom heavier than tellurium, r²SCAN's split-off energies were typically 5% under the measured ones (in Carrier and Wei, arXiv:cond-mat/0403409), while its gaps are usually too narrow, and its spin splittings have had only one test against measurement (Sakano et al., arXiv:1205.3005)."}, "notes": ["The bands, and so the gap, were made self-consistent with spin–orbit coupling, with no atom moved.", "Coordinates of k are in the reciprocal axes of the conventional cell.", "The remaining notes are on the crystal's structure and ground state.", "The gap in r²SCAN+rVV10 is typically 20 to 30% too narrow, by our tests."], "values": {"r²SCAN_gap_without_the_coupling_eV": 2.49, "r²SCAN_gap_with_the_coupling_eV": 2.47, "valence_top_at": "zone-boundary point k = (0, 1, 0)", "conduction_bottom_at": "near k = (0.04, 0.08, 0)", "valence_spin_splitting_meV": 0, "valence_spin_splitting_coefficient_α_eV_Å": 0.05, "conduction_spin_splitting_meV": 14, "conduction_spin_splitting_coefficient_α_eV_Å": 0.2}, "structure": {"cell": {"a": 7.947, "b": 19.918, "c": 6.15}, "sites": [["Cs", "4b", 0.25, 0.1819, 0], ["Li", "4a", 0, 0, 0.3112], ["Li", "4b", 0.25, 0.3943, 0.2543], ["Ta", "4b", 0.25, 0.3829, 0.755], ["Se", "4b", 0.25, 0.2915, 0.5071], ["Se", "4b", 0.25, 0.4858, 0.5482], ["Se", "8c", 0.0057, 0.3823, 0.9841]], "relaxed_in": "r²SCAN+rVV10", "starting_structure": "a guess, made by putting other elements into another crystal's structure, and relaxing or resizing it with learned potentials"}, "ground_state": {"method": "r²SCAN+rVV10", "program": "dft", "energy_above_hull_meV_per_atom": 10, "magnetic_order": "none"}, "notes_on_the_results": {"notes": ["Without the coupling, the conduction edge at Γ has three levels within 217 meV. With it, the second pair of levels there lies 77 meV higher than the first, and the third 218 meV higher. The closest fit to one threefold level has a split-off energy of under 1 meV. That doesn't count as a value, since the fit misses one of the levels by 7.0 meV.", "Without the coupling, the valence edge isn't a threefold level that lies clear of the other bands, so it gets no split-off energy.", "Spins at the valence edge: the band's two branches lie within 1 meV of each other. Near the zone-boundary point k = (0, 1, 0) they part by 2αk, with a linear coefficient α of 0.05 eV Å along [0 1 0], under 0.05 along [1 0 0], and next to nothing at right angles to both. The spins circle round the point at right angles to k, in Rashba's pattern. Their component along any one axis makes up at most 82% of their squared length, with each direction of k weighted by its splitting squared. Rashba's pattern makes up 88% of the spins' squared length, with the same weights.", "Spins at the conduction edge: the band's two branches lie 14 meV apart. The edge lies 0.042 Å⁻¹ from Γ, where time reversal makes them meet, and 3.5 meV lower than the band there. Near Γ they part by 2αk, with a linear coefficient α of 0.20 eV Å along [1 0 0], 0.12 along [0 1 0], and next to nothing at right angles to both. The spins turn the opposite way to k as k goes round the point, in Dresselhaus's pattern. Their component along any one axis makes up at most 70% of their squared length, with each direction of k weighted by its splitting squared. Rashba's pattern makes up 4% of the spins' squared length, with the same weights."]}, "run_times": {"this_property": ["r²SCAN single point, 2 runs (16 atoms): 17 s (24 k-points) and 38 s (72 k-points) on 4 vCPUs (Intel Xeon).", "r²SCAN single point with band energies (16 atoms, 24 k-points, bands at 49 k-points): 11 s on 16 vCPUs (AMD EPYC).", "r²SCAN single point with band energies (16 atoms, 24 k-points, bands at 8 k-points): 35 s on 4 vCPUs (Intel Xeon).", "r²SCAN+SOC single point with band energies (16 atoms, 24 k-points, with a search for the band edges over many further k-points): 63 s on 16 vCPUs (AMD EPYC).", "Together these used 26 vCPU-minutes."]}}